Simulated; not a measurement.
{"formula": "Ba2SrInO", "space_group": "P4/mmm", "property": "magnetic moments under pressure", "method": {"name": "r²SCAN+rVV10, from cells of slightly less and more volume with the shape and atoms relaxed, at 0 K", "program": "dft", "known_error": "In our tests of r²SCAN on three strongly magnetic metals, the net moment's fall with pressure was within 12% of the measured one in two of them, but three times too small in YFe₂, and in 29 crystals whose d ln m/d ln V was 1 or more, another meta-GGA found no magnetic order in half, and typically differed by a factor of two in the rest."}, "caution": "The crystal's structure or ground state is in some doubt; see the notes after the results.", "structure": {"cell": {"a": 5.538, "c": 5.075}, "sites": [["Ba", "2e", 0, 0.5, 0.5], ["Sr", "1a", 0, 0, 0], ["In", "1c", 0.5, 0.5, 0], ["O", "1b", 0, 0, 0.5]], "relaxed_in": "r²SCAN+rVV10", "starting_structure": "a calculated one from the Alexandria database"}, "values": {"log_moment_slope_with_log_volume": 0.61, "hydrostatic_bulk_modulus_GPa": 38.3}, "ground_state": {"method": "r²SCAN+rVV10", "program": "dft", "energy_above_hull_meV_per_atom": 31, "magnetic_order": "antiferromagnetic"}, "notes_on_the_results": {"notes": ["With 2% less and more volume (steps of 0.02 in ln V), and the shape and atoms relaxed, in the same magnetic order, the pressure changes by +0.80 and −0.73 GPa, which is a bulk modulus of 38.3 GPa. Each 1% of volume changes a by 0.39% and c by 0.22%.", "The integral of the spin density's size, which is 0.13 μB per atom, changes by −1.27% when squeezed and by +1.15% when stretched, so d ln m/d ln V is 0.61.", "The remaining notes are on the crystal's structure and ground state.", "Only some starts reach its moments, and DFT often gives such a metal moments that the real one lacks, so this one's may not be real."]}, "run_times": {"this_property": ["r²SCAN+rVV10 relaxation in a fixed cell, 5 runs (10 atoms, 294 k-points, spin-polarised, 1 step): 16 to 18 s each on 16 vCPUs (Intel Xeon), summing to 87 s."]}}